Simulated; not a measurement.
{"formula": "Bi3AsTe6", "space_group": "R3m", "property": "band gap", "method": {"name": "HSE06, without phonons or spin–orbit coupling, but for the values that name the coupling", "program": "dft", "known_error": "In our tests on 56 compounds of Tl, Pb or Bi, HSE06 without spin–orbit coupling missed the measured gap by 0.5 eV on average, and was usually too wide."}, "notes": ["The change that spin–orbit coupling makes to the gap is from HSE06 made self-consistent with it.", "The gap with the coupling is the one to compare with measurement.", "In our tests on 16 gaps under 4 eV, HSE06 with the coupling was 0.2 eV narrower than measured on average, and it can be 1 eV narrower in an ionic crystal."], "caution": "Some of these results are doubtful; see the notes after them.", "values": {"band_gap_eV": 0.65, "gap_type": "direct", "valence_top_at": "Γ", "conduction_bottom_at": "Γ", "least_direct_gap_eV": 0.65, "band_gap_with_spin_orbit_eV": 0.07, "gap_type_with_spin_orbit": "indirect", "least_direct_gap_with_spin_orbit_eV": 0.14}, "structure": {"cell": {"a": 4.304, "c": 62.139}, "sites": [["Bi", "3a", 0, 0, 0], ["Bi", "3a", 0, 0, 0.1056], ["Bi", "3a", 0, 0, 0.506], ["As", "3a", 0, 0, 0.6049], ["Te", "3a", 0, 0, 0.2009], ["Te", "3a", 0, 0, 0.2998], ["Te", "3a", 0, 0, 0.4107], ["Te", "3a", 0, 0, 0.6952], ["Te", "3a", 0, 0, 0.8058], ["Te", "3a", 0, 0, 0.9148]], "relaxed_in": "r²SCAN+rVV10", "starting_structure": "a calculated one, made by putting other elements into a structure from the Materials Project or the Crystallography Open Database and relaxing it with the learned potential PET-OMat"}, "ground_state": {"method": "r²SCAN+rVV10", "program": "dft", "energy_above_hull_meV_per_atom": 21, "band_gap_eV": 0.47, "band_gap_with_spin_orbit_eV": 0.0, "magnetic_order": "none"}, "notes_on_the_results": {"notes": ["In so narrow a gap the coupling may have inverted the bands, which this calculation doesn't check."]}, "run_times": {"this_property": ["HSE06 single point with band energies, 2 runs (10 atoms, bands at 3 k-points): 27 s (25 k-points) and 51 s (49 k-points) on 16 vCPUs (AMD EPYC).", "HSE06+SOC single point with band energies, 5 runs (10 atoms, 49 k-points): from 3.4 min (bands at 2 k-points) to 11 min (bands at 15 k-points) on 32 vCPUs (AMD EPYC), summing to 35 min.", "Together these used 19 vCPU-hours."]}}